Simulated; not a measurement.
{"property": "how strain changes a hop's barrier", "host": "monoclinic ZrO2", "formula": "ZrO2", "defect": "an interstitial Pt", "symbol": "Pt_i", "method": "Plane-wave PAW DFT, in a supercell of 144 sites with one k-point away from Γ, Gaussian smearing of 0.01 eV and no symmetry, at 0 K and without vibrations, dispersion or spin–orbit coupling. The starts are the lowest form and the highest saddle of the lowest path for long-range travel that a search with elastic bands had found in r²SCAN, without strain and with an older build. r²SCAN relaxed the atoms to 0.005 eV/Å without strain, and to 0.01 at each strain of the series. The saddle, to twice those forces, came from a minimum-mode search that tested its curvature and order once but not its ends, and was mostly followed by relaxations across that mode and our own Newton steps along it. HSE06 and PBEsol each moved the atoms again, without strain. Each method has its own lattice and elastic constants, and its cutoff's middle is 570 eV in r²SCAN, 510 eV in HSE06 and 510 eV in PBEsol. Each relaxed cell was searched for lower electronic states. A strained one starts from the unstrained structure and magnetic order, so another form may come lower under strain. Dipoles come from the stress less the perfect supercell's, averaged over the defect's own symmetry. Charged formation energies have Kumagai and Oba's correction, with r²SCAN's static permittivity and its slope in the strain. Their dipoles take the band edge's own slope, in place of the program's estimated offset. A barrier is a plain difference of energies.", "known_error": "This kind missed its check against measurements. The main methods missed five measured migration volumes, all small, by 93% of their mean size on average. Only one was in a host with a gap, germanium, where r²SCAN has the right sign but over twice the size. No saddle's anisotropy was checked. A migration volume can depend on the supercell's size, mostly in oxides and Ge. In r²SCAN a larger supercell changed 13 of 77 migration volumes by over 10% and 0.5 Å³, with a median of 19% among those. Ten of them were among the 32 in oxides, and two among the five in Ge.", "definitions": "Strain and stress are positive in tension. The conventional cell's a lies along x and its b in the plane of x and y, and tensors are listed as xx, yy, zz, yz, xz and xy. The elastic dipole is minus the formation energy's slope in the strain, with the atoms' chemical potentials fixed. The relaxation volume is that energy's slope in the pressure, where 1 Å³ is 6.24 meV/GPa. It's the crystal's change of volume at a fixed number of sites. An atom's listed neighbours are only its nearest, and may leave out bonds that are over about a tenth longer. A charged defect's values depend on where its electrons go, and have the Fermi level tied to the valence band's top unless they name the conduction band. Where a strain splits either edge, dipoles and slopes take its mean. The barrier is the saddle's energy over the lowest form's, which needn't lie beside it, and leaves out the defect's formation. The migration dipole is the saddle's less the mean over the lowest form's orientations, and a positive migration volume means that pressure raises the barrier. Under biaxial strain the crystal is a film on the named plane with a free face, and under uniaxial stress a bar along the named direction with free sides, both by linear elasticity.", "notes": ["Another path's top lay within 0.15 eV of this saddle, and could come lower under strain.", "This charge needn't be the stable one at a given Fermi level.", "Without strain, one such path runs only along one line, or any equivalent one, and the search found none as low that spreads further."], "host_crystal": {"space_group": "P2_1/c", "a_b_c_Å": {"r²SCAN": [5.153, 5.225, 5.33], "HSE06": [5.15, 5.197, 5.323], "PBEsol": [5.128, 5.211, 5.296]}, "β_in_r²SCAN_degrees": 99.4, "volume_per_atom_Å3": {"r²SCAN": 11.8, "HSE06": 11.71, "PBEsol": 11.63}, "bulk_modulus_GPa": {"r²SCAN": 176, "HSE06": 203, "PBEsol": 170}, "elastic_constants_in_r²SCAN_GPa": {"C11": 320, "C12": 175, "C13": 88, "C15": 48, "C22": 399, "C23": 166, "C25": -6, "C33": 248, "C35": 9, "C44": 86, "C46": -10, "C55": 89, "C66": 130}, "band_gap_eV": {"r²SCAN": 4.15, "HSE06": 5.3, "PBEsol": 3.59}, "gap_under_pressure_meV_per_GPa": {"r²SCAN": 0.8, "HSE06": -3.6, "PBEsol": 6.0}}, "lowest_form": {"charge": 2, "net_spin_μB": 0, "structure_in_r²SCAN": {"point_group_within_0.1_Å": "-1", "in_words": "One Pt lies between the sites, with 4 O at 2.00 to 2.01 Å and 2 Zr at 2.61 Å. The host's other largest moves are Zr by 0.34 Å and Zr by 0.34 Å.", "nearest_atoms_Å": ["Pt 0.00 0.00 0.00", "O 0.07 0.90 -1.79", "O -0.07 -0.90 1.79", "O 0.52 -1.73 -0.87", "O -0.52 1.73 0.87", "Zr -1.97 0.19 1.69", "Zr 1.97 -0.19 -1.69"]}, "Bader_charges_and_volumes_in_r²SCAN": "Pt +0.75 e and 14.9 Å³; the perfect host's O -1.34 e and 12.7 Å³; the perfect host's Zr +2.69 e and 10.0 Å³", "elastic_dipole_eV": {"r²SCAN": [15.0, 16.6, 10.9, -0.4, -5.1, 0.5], "HSE06": [15.8, 16.8, 13.1, -0.1, -5.4, 0.2], "PBEsol": [13.6, 15.4, 9.8, -0.3, -4.7, 0.6]}, "relaxation_volume_Å3": {"r²SCAN": 13.0, "HSE06": 12.4, "PBEsol": 12.4}, "relaxation_volume_with_the_Fermi_level_at_the_conduction_band_Å3": {"r²SCAN": 13.2, "HSE06": 11.3, "PBEsol": 14.3}}, "saddle": {"charge": 2, "net_spin_μB": 0, "structure_in_r²SCAN": {"point_group_within_0.1_Å": "1", "in_words": "One Pt lies between the sites, with 3 O at 1.89 to 1.99 Å and 1 Zr at 2.66 Å. One Zr lies between the sites, with 6 O at 2.00 to 2.30 Å and 1 Pt at 2.75 Å. A site of Zr, which in the perfect crystal has 7 neighbours at a mean 2.16 Å, is empty, with 7 O at 2.17 to 2.44 Å from its middle. The host's other largest moves are O by 0.91 Å and Zr by 0.30 Å.", "nearest_atoms_Å": ["Zr 0.72 0.05 -1.21", "Pt -0.62 0.15 1.19", "O -0.66 2.01 0.87", "O 0.70 -1.00 2.02", "O -1.72 -1.51 1.20", "O 1.11 -1.85 -0.71", "O 1.82 0.82 0.28", "O -0.79 1.37 -1.60", "O 1.91 1.57 -2.19", "O 1.42 -0.76 -3.10", "O -1.12 -1.23 -1.74", "Zr -2.99 0.17 2.41"]}, "Bader_charges_and_volumes_in_r²SCAN": "Pt +0.69 e and 16.4 Å³; Zr +2.55 e and 9.8 Å³", "elastic_dipole_eV": {"r²SCAN": [14.9, 34.7, 24.9, 1.7, 0.5, -0.2], "HSE06": [16.1, 35.6, 28.1, 1.4, -0.2, -0.2], "PBEsol": [13.5, 31.9, 23.0, 1.9, 1.0, 0.0]}, "relaxation_volume_Å3": {"r²SCAN": 18.9, "HSE06": 19.2, "PBEsol": 17.7}, "relaxation_volume_with_the_Fermi_level_at_the_conduction_band_Å3": {"r²SCAN": 19.1, "HSE06": 18.1, "PBEsol": 19.6}}, "hop": {"largest_moves_between_its_ends": "Pt by (0.9, 0.1, 0.6) Å and O by (-0.8, -0.3, 0.5) Å", "barrier_eV": {"r²SCAN": 3.73, "HSE06": 3.91, "PBEsol": 3.63}, "migration_dipole_eV": {"r²SCAN": [-0.1, 18.2, 14.0, 1.7, 5.6, -0.2], "HSE06": [0.2, 18.8, 15.1, 1.4, 5.2, -0.2], "PBEsol": [-0.1, 16.5, 13.2, 1.9, 5.7, 0.0]}, "migration_volume_Å3": {"r²SCAN": 5.9, "HSE06": 6.8, "PBEsol": 5.3}, "slopes_of_the_barrier": {"meV_per_%_of_biaxial_strain": {"(0 0 1)": {"r²SCAN": -19, "HSE06": -25, "PBEsol": -17}}, "meV_per_%_of_strain_under_uniaxial_stress": {"[1 0 0]": {"r²SCAN": 116, "HSE06": 119, "PBEsol": 110}}}, "classical_rates_with_an_assumed_prefactor_of_1e13_per_s": {"at_400_°C": {"log10_of_hops_per_s": {"r²SCAN": -14.9, "HSE06": -16.3, "PBEsol": -14.1}, "factor_at_1_GPa_of_pressure": {"r²SCAN": 0.53, "HSE06": 0.48, "PBEsol": 0.56}, "range_of_the_methods_in_decades": 2.1}}}, "agreement_of_the_methods": "Each of the defect's volumes and slopes has 3 methods. Of the 7 that aren't close to zero, they agree on every sign, and their range is a median 8% of the largest size. With r²SCAN in a supercell of 288 sites with its own shape and k-point, the migration volume is 6.6 Å³ against 5.9, which differs by 6% of the host's volume per atom. Its dipole's components change by up to 1.0 eV and its principal values by 1.0, of at most 19.0. The barrier there is 3.72 eV against 3.73, a change of 0.1%.", "series_in_r²SCAN": {"hydrostatic_pressure": {"volume_change_%": [-1.5, 0.0, 1.5], "pressure_GPa": [2.44, 0.0, -2.84], "lowest_form": {"mean_distance_from_Pt_to_its_4_nearest_O_Å": [2.003, 2.006, 2.009]}, "saddle": {"mean_distance_from_Pt_to_its_3_nearest_O_Å": [1.935, 1.938, 1.941]}, "barrier_eV": [3.819, 3.725, 3.624]}, "biaxial_strain_on_(0 0 1)": {"strain_%": [-2.0, -1.0, 0.0, 1.0, 2.0], "stress_GPa": [-7.99, -4.03, 0.0, 3.92, 7.67], "volume_change_per_unit_strain": 0.99, "lowest_form": {"mean_distance_from_Pt_to_its_4_nearest_O_Å": [2.006, 2.006, 2.006, 2.006, 2.006]}, "saddle": {"mean_distance_from_Pt_to_its_3_nearest_O_Å": [1.935, 1.937, 1.938, 1.938, 1.934]}, "barrier_eV": [3.67, 3.723, 3.725, 3.685, 3.592]}, "uniaxial_stress_along_[1 0 0]": {"strain_%": [-1.0, 0.0, 1.0], "stress_GPa": [-2.08, 0.0, 2.22], "volume_change_per_unit_strain": 0.52, "lowest_form": {"mean_distance_from_Pt_to_its_4_nearest_O_Å": [2.007, 2.006, 2.005]}, "saddle": {"mean_distance_from_Pt_to_its_3_nearest_O_Å": [1.937, 1.938, 1.939]}, "barrier_eV": [3.608, 3.725, 3.84]}}, "run_times": ["r²SCAN relaxation and search for lower states of the perfect supercell, in the DFT code (144 atoms): 147 s on 8 vCPUs (AMD EPYC).", "r²SCAN relaxation and search for lower states, in the DFT code (145 atoms): 701 s on 8 vCPUs (Intel Xeon).", "r²SCAN relaxations and searches for lower states under strain of the perfect supercell, in the DFT code, 3 runs (144 atoms): 333 to 593 s each on 8 vCPUs (AMD EPYC).", "r²SCAN relaxations and searches for lower states under strain, in the DFT code (145 atoms): 2,068 s on 8 vCPUs (Intel Xeon).", "r²SCAN saddle search and search for lower states, in the DFT code (145 atoms): 1,414 s on 8 vCPUs (Intel Xeon).", "r²SCAN saddle searches and searches for lower states under strain, in the DFT code (145 atoms): 3,518 s on 8 vCPUs (Intel Xeon).", "HSE06 relaxation and search for lower states of the perfect supercell, in the DFT code (144 atoms): 37 s on one H200.", "HSE06 relaxation and search for lower states, in the DFT code (145 atoms): 34 s on one H100.", "HSE06 saddle search and search for lower states, in the DFT code (145 atoms): 51 s on one H100.", "PBEsol relaxation and search for lower states of the perfect supercell, in the DFT code (144 atoms): 89 s on 8 vCPUs (AMD EPYC).", "PBEsol relaxation and search for lower states, in the DFT code (145 atoms): 126 s on 8 vCPUs (Intel Xeon).", "PBEsol saddle search and search for lower states, in the DFT code (145 atoms): 144 s on 8 vCPUs (Intel Xeon).", "r²SCAN relaxation and search for lower states of the perfect supercell, in the DFT code (288 atoms): 646 s on 32 vCPUs (Intel Xeon).", "r²SCAN relaxation and search for lower states, in the DFT code (289 atoms): 524 s on 32 vCPUs (Intel Xeon).", "r²SCAN saddle search and search for lower states, in the DFT code (289 atoms): 692 s on 32 vCPUs (Intel Xeon)."]}